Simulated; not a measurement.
{"formula": "La6SbS5", "space_group": "C2/m", "property": "electric field gradients and quadrupole couplings", "method": {"name": "r²SCAN+rVV10", "program": "dft", "known_error": "In our tests on 74 crystals, 83 quadrupole couplings of various elements lay typically 10% from the measured ones, and within 25% four times in five, though small ones can be far off."}, "notes": ["The gradients are for atoms at rest. Vzz is the tensor's principal value of largest size. A coupling is the size of eQVzz/h, for the isotope's tabulated quadrupole moment Q (Stone, IAEA, INDC(NDS)-0833, 2021). A site's number counts its element's sites in the structure's order.", "Spin–orbit coupling is left out, which can move the gradients at and beside Sb. In our tests it moved some heavy elements' by next to nothing, and Bi's in Bi₂Se₃ by over half."], "caution": "Some of these results are doubtful; see the notes after them.", "structure": {"cell": {"a": 7.328, "b": 12.711, "c": 7.332, "beta": 109.62}, "sites": [["La", "4i", 0.2607, 0, 0.7404], ["La", "8j", 0.2393, 0.3262, 0.7385], ["Sb", "2a", 0, 0, 0], ["S", "2d", 0, 0.5, 0.5], ["S", "4g", 0, 0.3325, 0], ["S", "4h", 0, 0.1607, 0.5]], "relaxed_in": "r²SCAN+rVV10", "starting_structure": "a calculated one from the Alexandria database"}, "values": {"sites": {"La1": {"Vzz_1e21_V_per_m2": -5.16, "asymmetry": 0.07, "isotope": "139La", "quadrupole_coupling_size_MHz": 25.7, "highest_NQR_line_MHz": 5.51}, "La2": {"Vzz_1e21_V_per_m2": -4.88, "asymmetry": 0.12, "isotope": "139La", "quadrupole_coupling_size_MHz": 24.3, "highest_NQR_line_MHz": 5.2}, "Sb": {"Vzz_1e21_V_per_m2": -0.57, "asymmetry": 0.27, "Vzz_axis": "along c", "isotope": "121Sb", "quadrupole_coupling_size_MHz": 7.48, "highest_NQR_line_MHz": 2.21}, "S1": {"Vzz_1e21_V_per_m2": -1.42, "asymmetry": 0.94, "isotope": "33S", "quadrupole_coupling_size_MHz": 2.39, "highest_NQR_line_MHz": 1.36}, "S2": {"Vzz_1e21_V_per_m2": 0.5, "asymmetry": 0.12, "isotope": "33S", "quadrupole_coupling_size_MHz": 0.841, "highest_NQR_line_MHz": 0.422}, "S3": {"Vzz_1e21_V_per_m2": 0.87, "asymmetry": 0.0, "isotope": "33S", "quadrupole_coupling_size_MHz": 1.47, "highest_NQR_line_MHz": 0.734}}}, "ground_state": {"method": "r²SCAN+rVV10", "program": "dft", "energy_above_hull_meV_per_atom": 34, "magnetic_order": "none"}, "notes_on_the_results": {"notes": ["At Sb, a coarser mesh of k-points changes the gradient by 17%.", "By Löwdin's projections, Sb's p orbital along the axis of Vzz holds 1.28 electrons, and the two across it 1.28 each on average. These counts move charge from anions to cations, so they compare only between sites with like neighbours, and to about 0.03 electron. In our tests an imbalance of under 0.2 electron followed the gradient poorly.", "At La1, La2, S1, S2 and S3, a coarser mesh of k-points may change the gradient by up to a quarter, or by 0.04 × 10²¹ V/m² where it is small.", "Where the asymmetry is near 1, Vzz's sign and axis say little."]}, "run_times": {"this_property": ["r²SCAN+rVV10 single point with electric field gradients, 2 runs (12 atoms): 23 s (288 k-points) and 27 s (576 k-points) on 16 vCPUs (AMD EPYC).", "r²SCAN+rVV10 single point (12 atoms, 288 k-points): 25 s on 16 vCPUs (AMD EPYC).", "Together these used 20 vCPU-minutes."]}}